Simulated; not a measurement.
{"formula": "CrSnIrO6", "space_group": "P4_2nm", "property": "effective masses", "method": {"name": "r²SCAN+U without spin–orbit coupling or phonons, as the bare bands' conductivity masses, averaged over each edge's carriers at 300 K", "program": "The DFT code and BoltzTraP2 26.3.1", "known_error": "We have no test on magnets, whose masses depend strongly on the functional and the U."}, "notes": ["A carrier's mass is the harmonic mean over directions.", "The distance to the next band is the least at one k-point, among the states within 0.1 eV of the edge.", "A density-of-states mass is that of one band with both spins which would hold as many carriers.", "Spin–orbit coupling on its heavy atoms can change the masses markedly.", "The moments are held in their order, which a real crystal may have lost at 300 K. Another order, even of nearly the same energy, can halve or double a heavy mass.", "These masses can depend strongly on the U, and with the same U two codes differed by a quarter in one of our tests. Real carriers in such a crystal may hop as small polarons, which are left out.", "The remaining notes are on the crystal's structure and ground state.", "The magnetic orders were compared without spin–orbit coupling, which is strong on Ir, and can change which is lowest.", "r²SCAN+U can choose the wrong magnetic order, or give one to a crystal that really has none."], "caution": "Some of these results are doubtful; see the notes after them.", "values": {"electron_mass_mₑ": 1.4, "electron_masses_by_direction_mₑ": {"in the ab plane": 1.1, "along c": 4.6}, "electron_density_of_states_mass_mₑ": 1.8, "effective_density_of_conduction_states_at_300_K_per_cm3": 6.2e+19, "conduction_bottom_at": "M", "distance_to_the_next_conduction_band_of_its_spin_eV": 0.0, "distance_to_the_conduction_bottom_of_the_other_spin_eV": 2.37, "hole_mass_mₑ": 2.6, "hole_masses_by_direction_mₑ": {"in the ab plane": 1.8, "along c": 12}, "hole_density_of_states_mass_mₑ": 5.2, "effective_density_of_valence_states_at_300_K_per_cm3": 3e+20, "valence_top_at": "A", "distance_to_the_next_valence_band_of_its_spin_eV": 0.0, "distance_to_the_valence_top_of_the_other_spin_eV": 0.03}, "structure": {"cell": {"a": 4.579, "c": 9.359}, "sites": [["Cr", "2a", 0, 0, 0], ["Sn", "2a", 0, 0, 0.3311], ["Ir", "2a", 0, 0, 0.6648], ["O", "4c", 0.1847, 0.1847, 0.8332], ["O", "4c", 0.1966, 0.1966, 0.5036], ["O", "4c", 0.1998, 0.1998, 0.1601]], "relaxed_in": "r²SCAN+U (U = 1 eV on Cr)", "starting_structure": "a calculated one from the Alexandria database"}, "ground_state": {"method": "r²SCAN+U", "program": "dft", "energy_above_hull_meV_per_atom": 43, "magnetic_order": "ferrimagnetic"}, "notes_on_the_results": {"notes": ["Two bands of one spin meet at the conduction bottom.", "The valence band comes within 0.02 eV of its top at M too.", "The gap of these bands, 0.25 eV, is well under HSE06's, 1.17, but HSE06 can overstate the gaps of such compounds, so either may be the nearer.", "The real crystal may be a metal, without these band edges.", "The remaining notes are on the crystal's structure and ground state.", "The crystal has moments on Ir, which has no U, and in our tests on such compounds so narrow a gap in r²SCAN+U was typically a seventh of HSE06's."]}, "run_times": {"this_property": ["r²SCAN+U single point with band energies, 7 runs (18 atoms, 512 k-points, spin-polarised): from 26 s (bands at 2 k-points) to 72 s (bands at 320 k-points) on 16 vCPUs (AMD EPYC), summing to 6.0 min.", "BoltzTraP2, band interpolation and Boltzmann transport (18 atoms, 9 bands, 613 irreducible k-points): 21 s on 4 vCPUs (AMD EPYC).", "Together these used 97 vCPU-minutes."]}}